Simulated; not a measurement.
{"formula": "La5Ag4Au", "space_group": "P4/mmm", "property": "Mössbauer parameters", "of": {"nucleus": "197Au"}, "method": {"name": "r²SCAN", "program": "dft", "known_error": "Those of linear gold(I) were 11 to 38% too small, and those of square-planar gold(III) up to 1.9 mm/s off, most of all where the measured one is near zero."}, "notes": ["Spin–orbit coupling is left out, which can move the gradients at and beside Au. In our tests it moved some heavy elements' by next to nothing, and Bi's in Bi₂Se₃ by over half.", "The line was fitted to shifts from −1.47 to +2.45 mm/s, so one outside that range may be further off."], "values": {"sites": {"Au": {"isomer_shift_mm_per_s": null, "quadrupole_splitting_mm_per_s": -0.33, "Vzz_1e21_V_per_m2": -3.13, "asymmetry": 0, "Vzz_axis": "along c"}}}, "structure": {"cell": {"a": 3.799, "c": 19.13}, "sites": [["La", "1a", 0, 0, 0], ["La", "2g", 0, 0, 0.2014], ["La", "2g", 0, 0, 0.404], ["Ag", "2h", 0.5, 0.5, 0.1006], ["Ag", "2h", 0.5, 0.5, 0.3], ["Au", "1d", 0.5, 0.5, 0.5]], "relaxed_in": "r²SCAN", "starting_structure": "a calculated one from the Alexandria database"}, "ground_state": {"method": "r²SCAN", "program": "dft", "energy_above_hull_meV_per_atom": 19, "magnetic_order": "none"}, "notes_on_the_results": {"notes": ["The parameters are for atoms at rest. Velocities are for the γ ray of 77.3 keV. The splitting has the sign of eQVzz, for the ground level's tabulated quadrupole moment Q of +547 mb (Stone, IAEA, INDC(NDS)-0833, 2021).", "At Au the isomer shift comes out as +6.60 mm/s.", "By Löwdin's projections in the DFT code, Au's d orbitals hold 9.58 electrons, and dxy + dx²−y² − (dxz + dyz)/2 − dz² is 0.00, with z along the axis of Vzz. These counts move charge from anions to cations, so they compare only between sites with like neighbours, and to about 0.03 electron. A positive imbalance makes Vzz more positive, but uneven p orbitals, which aren't counted, often outweigh it.", "The isomer shift is against a source in Pt, from the density at the nucleus by a straight line that is fitted to the measured shifts of 12 sites. It misses those by nearly a fifth of their range, so the shift isn't given as a value."]}, "run_times": {"this_property": ["r²SCAN single point with electric field gradients (10 atoms, 1,350 k-points): 3.4 min on 4 vCPUs (Intel Xeon).", "r²SCAN single point with electric field gradients on a coarser k-mesh as a check (10 atoms, 676 k-points): 92 s on 4 vCPUs (Intel Xeon).", "r²SCAN single point (10 atoms, 324 k-points): 66 s on 4 vCPUs (Intel Xeon).", "Together these used 24 vCPU-minutes."]}}